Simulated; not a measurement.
{"formula": "Ti2TeS6", "space_group": "C2/m", "property": "band gap", "method": {"name": "HSE06, without phonons or spin–orbit coupling, but for the values that name the coupling", "program": "dft"}, "notes": ["HSE06's band edges were sought on its k-mesh, at points where the ground state's bands lie at or near their edges, and where its own levels pointed to a narrower gap. So a place that symmetry doesn't fix is usually taken from those bands, and is only rough.", "The change that spin–orbit coupling makes to the gap is from HSE06 made self-consistent with it.", "Coordinates of k are in the reciprocal axes of the conventional cell."], "values": {"band_gap_eV": 0.66, "gap_type": "indirect", "valence_top_at": "zone-boundary point k = (0, 0, 0.5)", "conduction_bottom_at": "near k = (0.27, 0, 0)", "least_direct_gap_eV": 0.92, "least_direct_gap_at": "zone-boundary point k = (0, 0, 0.5)", "band_gap_with_spin_orbit_eV": 0.65, "least_direct_gap_with_spin_orbit_eV": 0.91}, "structure": {"cell": {"a": 15.708, "b": 3.529, "c": 7.232, "beta": 103.86}, "sites": [["Ti", "4i", 0.3272, 0, 0.6569], ["Te", "2a", 0, 0, 0], ["S", "4i", 0.1703, 0, 0.1054], ["S", "4i", 0.1707, 0, 0.576], ["S", "4i", 0.489, 0, 0.7302]], "relaxed_in": "r²SCAN+rVV10", "starting_structure": "a calculated one from the Alexandria database"}, "ground_state": {"method": "r²SCAN+rVV10", "program": "dft", "energy_above_hull_meV_per_atom": 64, "band_gap_eV": 0.25, "band_gap_with_spin_orbit_eV": 0.24, "magnetic_order": "none"}, "notes_on_the_results": {"on_the_method": {"known_error": "In our tests on 27 semiconductors to which it gave under 1 eV, HSE06 missed the measured gap by 0.2 eV on average."}}, "run_times": {"this_property": ["HSE06 single point with band energies, 4 runs (9 atoms): from 15 s (30 k-points, bands at 2 k-points) to 35 s (96 k-points, bands at 5 k-points) on 16 vCPUs (AMD EPYC), summing to 1.8 min.", "HSE06 single point (9 atoms, 96 k-points): 37 min on 16 vCPUs (AMD EPYC).", "HSE06+SOC single point with band energies (9 atoms, 30 k-points, bands at 2 k-points): 66 s on 16 vCPUs (AMD EPYC).", "Together these used 11 vCPU-hours."]}}